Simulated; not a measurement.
{"formula": "Cs2PbCuCl5", "space_group": "Cmc2_1", "property": "relaxed structure and formation energy", "method": {"name": "r²SCAN+rVV10", "program": "dft"}, "notes": ["The values with spin–orbit coupling rest on a further run, with no atom moved. All the others leave it out. In our tests on four compounds of Pb, formation energies lay 0.12 eV per atom below measured enthalpies on average without the coupling, and 0.03 below with it.", "The hull is built from a list of measured and predicted phases of these elements, in the same method. Most of those were relaxed by a learned potential and then loosely by DFT, which in a few left the potential's cell as it was.", "In our tests the cohesive energies of 22 transition metals missed by 0.4 eV per atom on average, and a compound carries its elements' errors in proportion.", "Without spin–orbit coupling, which lowers free atoms of Tl, Pb, Bi and Po, the cohesive energy is too high.", "A label such as Cs1 counts that element's sites, in the structure's order.", "The formation energy is relative to bcc Cs, fcc Pb, fcc Cu and Cl₂ molecules.", "Our list of phases has no other structure of this formula, so none was compared.", "r²SCAN binds monovalent Cu in halides too weakly against divalent Cu and the metal, by 0.3 to 0.5 eV for each Cu atom in our tests against measurement. So it makes the real CuCl, CuBr and CuI unstable, and halides with less Cu too stable.", "r²SCAN+rVV10 puts Cu's and Ag's filled d levels too high, so such a compound's gap is typically 1 to 2 eV too narrow, and can close.", "With spin–orbit coupling a gap in r²SCAN+rVV10 is usually too narrow, so it needn't be nearer the real one than the gap without."], "caution": "Some of these results are doubtful; see the notes after them.", "structure": {"cell": {"a": 4.145, "b": 19.282, "c": 13.767}, "sites": [["Cs", "4a", 0, 0.125, 0], ["Cs", "4a", 0, 0.1111, 0.3826], ["Pb", "4a", 0, 0.1956, 0.6998], ["Cu", "4a", 0, 0.4705, 0.1928], ["Cl", "4a", 0, 0.032, 0.6228], ["Cl", "4a", 0, 0.3028, 0.0541], ["Cl", "4a", 0, 0.2845, 0.3434], ["Cl", "4a", 0, 0.3359, 0.6913], ["Cl", "4a", 0, 0.4737, 0.3546]], "relaxed_in": "r²SCAN+rVV10", "before_relaxation": {"source": "a calculated one from the Alexandria database", "space_group": "Cmc2_1", "cell": {"a": 4.263, "b": 20.109, "c": 14.373}, "sites": [["Cs", "4a", 0, 0.1166, 0], ["Cs", "4a", 0, 0.1276, 0.3717], ["Pb", "4a", 0, 0.198, 0.6824], ["Cu", "4a", 0, 0.4678, 0.2439], ["Cl", "4a", 0, 0.0408, 0.6778], ["Cl", "4a", 0, 0.2977, 0.0427], ["Cl", "4a", 0, 0.3035, 0.3233], ["Cl", "4a", 0, 0.3355, 0.6841], ["Cl", "4a", 0, 0.4962, 0.3958]]}}, "values": {"formation_energy_eV_per_atom": -1.655, "energy_above_hull_meV_per_atom": 39, "cohesive_energy_eV_per_atom": 3.36, "band_gap_eV": 2.21, "gap_is_direct": true, "least_direct_gap_eV": 2.21, "density_g_per_cm3": 4.31, "volume_Å3_per_atom": 30.56, "magnetic_order": "none", "formation_energy_with_spin_orbit_eV_per_atom": -1.622, "band_gap_with_spin_orbit_eV": 1.63, "least_direct_gap_with_spin_orbit_eV": 1.63, "dimensions_of_bonding": 3, "is_polar": true, "nearest_neighbours_Å": {"Cu–Cl": 2.23, "Pb–Cl": 2.71, "Cs–Cl": 3.39}, "neighbours": {"Cs1": "8 Cl at 3.43 to 3.51 Å", "Cs2": "8 Cl at 3.39 to 3.64 Å", "Pb": "6 Cl (5 at 2.71 to 2.89 and 1 at 3.33 Å)", "Cu": "3 Cl (1 at 2.23 and 2 at 2.29 Å) [CuCl₃ trigonal plane]", "Cl1": "2 Cu at 2.29 Å (130° apart), 1 Pb at 3.33 Å and 2 Cs at 3.47 and 3.64 Å", "Cl2 and Cl3": "2 Pb at 2.88 to 2.89 Å (92° apart) and 3 Cs at 3.39 to 3.55 Å", "Cl4": "1 Pb at 2.71 Å and 4 Cs (2 at 3.43 and 2 at 3.50 Å)", "Cl5": "1 Cu at 2.23 Å and 4 Cs (2 at 3.39 and 2 at 3.45 Å)"}, "shortest_distances_of_other_pairs_Å": {"Pb–Cu": 3.82}, "lowest_mixture_of_other_formulas": [{"formula": "CsPb2Cl5", "space_group": "I4/mcm", "share_of_atoms": 0.33, "formation_energy_eV_per_atom": -1.71, "structure_is_from": "the Materials Project"}, {"formula": "Cs4PbCl6", "space_group": "R-3c", "share_of_atoms": 0.314, "formation_energy_eV_per_atom": -2.113, "structure_is_from": "the Materials Project"}, {"formula": "Cs3Cu3Cl8", "space_group": "C2/c", "share_of_atoms": 0.311, "formation_energy_eV_per_atom": -1.496, "structure_is_by_analogy": true}, {"formula": "Cu", "share_of_atoms": 0.044}], "energy_above_that_mixture_meV_per_atom": 39}, "notes_on_the_results": {"notes": ["DFT reaches this structure both by itself and after a learned potential has taken the relaxation's first steps. No distortion of lower symmetry was looked for, except any that an order of spins or orbitals brings, so the crystal may be unstable against one.", "The crystal's relaxation moved far from the starting structure.", "Through its 6 Cl, Pb shares edges with 2 Pb, and corners with 2 Cu. Through its 3 Cl, Cu shares corners with 2 Pb and 2 Cu (Cu–Cl–Cu 130°). That count leaves out Cs.", "No moments survive from a start with parallel spins.", "The band gap is direct, at the zone-boundary point k = (0, 1, 0). The valence bands are as high at Γ, to within 0.01 eV. Here k is in the reciprocal axes of the conventional cell."], "on_the_method": {"known_error": "On compounds with a large volume per atom in our tests, it missed measured formation enthalpies by 0.06 eV per atom and volumes by 1.7% on average. Its competing phases and elements may have used any of our builds. Put on one zero, their energies agreed within 0.13 meV per atom in nine of ten, but about one magnetic run in fifty ended in another state."}}, "run_times": {"relaxation_and_ground_state": ["The learned potential PET-MAD, first guess at the structure, which DFT may not use (18 atoms): 12 s on 4 vCPUs (Intel Xeon).", "r²SCAN+rVV10 single point, 3 runs (18 atoms): from 27 s (10 k-points) to 68 s (20 k-points, spin-polarised) on 4 vCPUs (Intel Xeon), summing to 2.6 min.", "r²SCAN+rVV10 single point (18 atoms, 80 k-points): 34 s on 16 vCPUs (Intel Xeon).", "r²SCAN+rVV10 relaxation (18 atoms, 20 k-points, 8 steps): 36 s on 16 vCPUs (Intel Xeon).", "r²SCAN+rVV10 relaxation (18 atoms, 10 k-points, 9 steps): 85 s on 4 vCPUs (Intel Xeon).", "r²SCAN+rVV10 single point with band energies (18 atoms, 20 k-points, bands at 54 k-points): 11 s on 16 vCPUs (AMD EPYC).", "r²SCAN+rVV10 single point with band energies (18 atoms, 20 k-points, bands at 10 k-points): 53 s on 4 vCPUs (Intel Xeon).", "r²SCAN+rVV10+SOC single point with band energies, 2 runs (18 atoms, 10 k-points): 33 s (with a search for the band edges over many further k-points) and 37 s (bands at 9 k-points) on 16 vCPUs (Intel Xeon).", "Together these used 61 vCPU-minutes."]}}